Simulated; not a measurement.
{"formula": "C7H13IO5", "space_group": "C2", "property": "orbital make-up of the electronic states", "method": {"name": "r²SCAN+rVV10, with Löwdin's projections of the states", "program": "our DFT code", "known_error": "In our tests on 61 crystals, our DFT code and VASP agreed within 0.05 eV on a centre and 1 point on a share nine times in ten, but another choice of orbitals often changes a share by 10 to 60% of itself, and typically moves a centre by 0.1 eV, or by 0.3 for an early metal's d and 0.7 for a metal's p."}, "notes": ["Our DFT code projects the states on free atoms' orbitals, made orthogonal by Löwdin's method, and our own script averages over energy, so counts and shares are approximate.", "A shell's centre is the mean energy of the middle 80% of its filled states, over all its element's atoms, and its marks are the means around their 10% and 90% points. Its count includes its share of the bonds, so a formally empty shell has one too.", "Energies are from the valence-band top, and states are counted down to −12 eV. A shell may have gaps between its marks, so its centre is a mean and needn't be a level. Weight in a distant band can pull a mark far out, and the centre too.", "The shares of the highest filled and the lowest empty state are means over any states that are degenerate with them. Those within 0.3 eV can differ, since a flatter band nearby can outweigh that state.", "The rest of the states lies in shells that aren't named, such as most elements' outer s, or in no orbital, as between the atoms.", "These states are calculated without spin–orbit coupling, which would split I 5p.", "The remaining notes are on the crystal's structure and ground state.", "In a crystal of molecules, the gap in r²SCAN+rVV10 was typically 35 to 45% narrower than by G₀W₀ in our tests."], "caution": "Some of these results are doubtful; see the notes after them.", "structure": {"cell": {"a": 17.356, "b": 4.631, "c": 13.148, "beta": 111.85}, "sites": [["C", "4c", 0.087, 0, 0.1644], ["C", "4c", 0.102, 0.2574, 0.7053], ["C", "4c", 0.1216, 0.3469, 0.6055], ["C", "4c", 0.1621, 0.413, 0.8038], ["C", "4c", 0.2121, 0.2764, 0.6274], ["C", "4c", 0.2305, 0.9581, 0.2786], ["C", "4c", 0.2377, 0.4948, 0.8126], ["H", "4c", -0.0004, 0.4995, 0.6646], ["H", "4c", 0.0276, 0.9088, 0.1582], ["H", "4c", 0.0367, 0.988, 0.3582], ["H", "4c", 0.0911, 0.2231, 0.1937], ["H", "4c", 0.0913, -0.0027, 0.0835], ["H", "4c", 0.1053, 0.7918, 0.3437], ["H", "4c", 0.0824, 0.2201, 0.5348], ["H", "4c", 0.0908, 0.6913, 0.5099], ["H", "4c", 0.1128, 0.0246, 0.7177], ["H", "4c", 0.2237, 0.1736, 0.3098], ["H", "4c", 0.221, 0.0988, 0.1134], ["H", "4c", 0.2217, 0.049, 0.6513], ["H", "4c", 0.2411, 0.5055, 0.5161], ["O", "4c", 0.0177, 0.2996, 0.6876], ["O", "4c", 0.0635, 0.7974, 0.3773], ["O", "4c", 0.1048, 0.6452, 0.5878], ["O", "4c", 0.1502, 0.8247, 0.2405], ["O", "4c", 0.2306, 0.3034, 0.5314], ["I", "4c", 0.1231, 0.4917, 0.9353]], "relaxed_in": "r²SCAN+rVV10", "starting_structure": "a measured one from the Crystallography Open Database"}, "values": {"filled_shells": {"C 2p": {"electrons_per_atom": 2.7, "centre_eV": -5.17, "lower_mark_eV": -9.0, "upper_mark_eV": -1.3}, "H 1s": {"electrons_per_atom": 0.6, "centre_eV": -5.77, "lower_mark_eV": -10.0, "upper_mark_eV": -1.9}, "O 2p": {"electrons_per_atom": 4.7, "centre_eV": -3.95, "lower_mark_eV": -8.3, "upper_mark_eV": -1.0}, "I 5p": {"electrons_per_atom": 5.0, "centre_eV": -1.29, "lower_mark_eV": -4.1, "upper_mark_eV": -0.2}}, "shares_within_0.3_eV_of_the_valence_band_top_percent": {"I 5p": 44, "C 2p": 37, "O 2p": 14, "H 1s": 3, "the rest": 2}, "shares_within_0.3_eV_of_the_conduction_band_bottom_percent": {"C 2p": 40, "I 5p": 29, "H 1s": 5, "O 2p": 2, "the rest": 25}, "shares_of_the_highest_filled_state_percent": {"I 5p": 62, "C 2p": 31, "O 2p": 3, "H 1s": 2, "the rest": 1}, "shares_of_the_lowest_empty_state_percent": {"I 5p": 34, "C 2p": 31, "H 1s": 5, "O 2p": 2, "the rest": 28}}, "ground_state": {"method": "r²SCAN+rVV10", "program": "our DFT code", "energy_above_hull_meV_per_atom": 222, "magnetic_order": "none"}, "notes_on_the_results": {"notes": ["What a shell has below the lowest energy that is counted, as in the 2s bands of N, O and F, is left out, so its count can be short. That limit may run through a band here, so the marks and centres of H 1s may depend on it.", "The remaining notes are on the crystal's structure and ground state.", "Its volume ends 5% smaller than in the measured structure from which it began. The calculation leaves out thermal and zero-point expansion."]}, "run_times": {"this_property": ["Our DFT code, r²SCAN+rVV10 single point with density of states (52 atoms, 6×6×6 k-mesh, 13×13×13 k-mesh for the density of states): 11 min on 16 vCPUs (Intel Xeon)."]}}